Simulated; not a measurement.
{"material": "ZnO with Co on 25% of the cation sites, stress-free", "series": ["ZnO with 12 X on cation sites, in a cell of 48 formula units, stress-free: the element X changes", "ZnO with n Co on cation sites, in a cell of 48 formula units, stress-free: the number n changes"], "method": "Plane-wave PAW DFT in our DFT code, with static nuclei, in a neutral periodic cell of 48 formula units, Zn36Co12O48. Structures were searched with the learned potential PET-MAD, which also proposed the steps, and relaxed on r²SCAN+rVV10's forces at the k-point (¼, ¼, ¼). Values in r²SCAN, PBEsol and LDA are each relaxed again in that functional, on its own lattice, and HSE06's are single points on the r²SCAN+rVV10 structures. Energies, gaps and charges are taken on four k-points that include Γ, after a search for lower electronic states, which also tries spin in the main method, and in the others if the gap is narrow. A gap is between the last filled and the first empty level there, a defect's included. The smooth cutoff is centred at 570 eV, or 510 eV in HSE06. The cell's size and c/a are free, and it keeps its hexagonal or cubic shape. The cations are in one fixed quasi-random arrangement. The moments of Co start high and parallel, and there is no Hubbard U. The search for lower states seldom changes that order, though opposed moments can lie lower, and by unlike amounts in different structures. VASP 6.6.1 repeated the r²SCAN+rVV10 points at (¼, ¼, ¼) and 600 eV. Coordinations are Hoppe's effective ones, with their weighted bond lengths. The layered structure is the wurtzite's own cell, relaxed with each column's mean buckling held at zero, so it needn't be a minimum. Rock salt and zinc blende have a quasi-random arrangement of their own. Two cells' levels are lined up by the mean electrostatic potential at their O atoms. There is no vibrational, surface or interface energy.", "known_errors": ["The checks against measurements give mean differences, for r²SCAN+rVV10 unless another method is named. Our marks were set beforehand. A value's is in brackets, and changes between compositions or stresses have to be within 50% of their size, with 80% going the right way.", "The lattice constant a, against AlScN and GaScN films: 0.8% off on 13 values (mark 1%); the changes are 31% off; 9 of 9 go the right way. This met our marks.", "The ratio c/a, against AlScN, AlBN, GaScN and ZnMgO films: 0.9% off on 20 values (mark 1.5%); the changes are 33% off; 12 of 12 go the right way. This met our marks.", "The HSE06 gap, against AlScN, AlBN, AlYN and ZnMgO films: 12% off on 13 values (mark 10%); the changes are 39% off; 7 of 8 go the right way. This missed our marks.", "The dopant's share past which rock salt is lower than wurtzite, against where it first appears in films: 33% off on 4 values (mark 25%). This missed our marks. It's 49% against 35 to 40% in AlScN, 37% against 58% in ZnMgO, and 19% against 30% in AlCrN.", "Other dopants weren't checked, nor the effects of vacancies or strain.", "VASP's r²SCAN+rVV10 differs by 1% on 7 energies (of 339 meV per formula unit on average).", "In undoped crystals, on 33 energies (of 350 meV per formula unit on average), the differences from the RPA are 3% for r²SCAN+rVV10, 5% for r²SCAN, 9% for PBEsol, 6% for LDA and 4% for HSE06.", "A doped cell's stress-free phases are searched twice, the second time harder. So a lower form may remain.", "Another quasi-random arrangement of the dopants changed 36 energies between phases by 5% on average, and 27 meV per formula unit at most."], "doubts": ["Some of these results are doubtful; see the notes after them."], "energy_over_the_wurtzite_phase_meV_per_formula_unit": {"layered hexagonal (held flat)": {"r²SCAN+rVV10": 114.2, "r²SCAN": 126.4, "LDA": 119.2, "HSE06": 138.0, "r²SCAN+rVV10 in VASP": 113.1, "methods_agree_on_the_sign": "yes among these, but there is no value in PBEsol"}, "rock salt": {"r²SCAN+rVV10": 111.5, "r²SCAN": 167.2, "PBEsol": 174.3, "LDA": 151.3, "HSE06": 215.8, "methods_agree_on_the_sign": "yes"}, "zinc blende": {"r²SCAN+rVV10": 14.7, "r²SCAN": 15.5, "PBEsol": 5.8, "LDA": -8.4, "HSE06": 23.0, "r²SCAN+rVV10 in VASP": 14.0, "methods_agree_on_the_sign": "no"}}, "lowest_of_these": {"r²SCAN+rVV10": "wurtzite", "r²SCAN": "wurtzite", "LDA": "zinc blende", "HSE06": "wurtzite"}, "changes": {"from": "ZnO, stress-free", "the layered hexagonal (held flat) phase's energy over the wurtzite phase's, in meV per formula unit": {"r²SCAN+rVV10": 6.6, "r²SCAN": 7.6, "LDA": -5.2, "HSE06": 6.8, "methods_agree_on_the_sign": "no among these, but there is no value in PBEsol"}, "the rock salt phase's energy over the wurtzite phase's, in meV per formula unit": {"r²SCAN+rVV10": -40.2, "r²SCAN": -38.7, "PBEsol": -49.9, "LDA": -65.4, "HSE06": -47.6, "methods_agree_on_the_sign": "yes"}, "the zinc blende phase's energy over the wurtzite phase's, in meV per formula unit": {"r²SCAN+rVV10": -2.7, "r²SCAN": -2.5, "PBEsol": -8.2, "LDA": -21.6, "HSE06": 0.1, "methods_agree_on_the_sign": "too close to tell"}, "the wurtzite phase's gap, in eV": {"r²SCAN+rVV10": -1.19, "r²SCAN": -1.19, "PBEsol": -0.72, "LDA": -0.81, "HSE06": -0.66, "methods_agree_on_the_sign": "yes"}, "the wurtzite phase's last filled and first empty levels, in eV": {"HSE06": [0.78, 0.12]}}, "phases": {"wurtzite": {"search": "PET-MAD relaxed 51 starts, of which 51 kept this phase, and r²SCAN+rVV10 refined 2.", "r²SCAN+rVV10": {"a_A": 3.226, "c_A": 5.194, "c_over_a": 1.61, "mean_u": 0.3801, "least_and_most_buckling_of_a_column_A": [0.61, 0.63], "volume_per_cation_site_A3": 23.41, "by_element": {"Zn": {"coordination": 4.0, "bond_A": 1.966, "bader_charge_e": 1.29}, "Co": {"coordination": 4.0, "bond_A": 1.969, "bader_charge_e": 1.28}, "O": {"coordination": 4.0, "bond_A": 1.966, "bader_charge_e": -1.29}}, "moment_muB": 36.0}, "r²SCAN": {"a_A": 3.236, "c_A": 5.21}, "PBEsol": {"a_A": 3.219, "c_A": 5.207}, "LDA": {"a_A": 3.169, "c_A": 5.146}, "gap_eV": {"r²SCAN+rVV10": 0.02, "r²SCAN": 0.07, "PBEsol": 0.0, "LDA": 0.0, "HSE06": 1.91}}, "layered hexagonal (held flat)": {"r²SCAN+rVV10": {"a_A": 3.42, "c_A": 4.413, "c_over_a": 1.29, "mean_u": 0.5, "least_and_most_buckling_of_a_column_A": [0.0, 0.0], "volume_per_cation_site_A3": 22.35, "by_element": {"Zn": {"coordination": 4.5, "bond_A": 2.025, "bader_charge_e": 1.31}, "Co": {"coordination": 4.6, "bond_A": 2.032, "bader_charge_e": 1.3}, "O": {"coordination": 4.5, "bond_A": 2.027, "bader_charge_e": -1.31}}, "moment_muB": 36.0}, "r²SCAN": {"a_A": 3.427, "c_A": 4.438}, "LDA": {"a_A": 3.368, "c_A": 4.361}, "gap_eV": {"r²SCAN+rVV10": 0.15, "r²SCAN": 0.19, "LDA": 0.0, "HSE06": 2.13}, "last_filled_and_first_empty_levels'_shifts_from_the_wurtzite_phase_eV": {"HSE06": [-0.13, 0.09]}}, "rock salt": {"search": "PET-MAD relaxed 51 starts, of which 51 kept this phase, and r²SCAN+rVV10 refined 2.", "r²SCAN+rVV10": {"a_A": 4.249, "volume_per_cation_site_A3": 19.18, "by_element": {"Zn": {"coordination": 6.0, "bond_A": 2.125, "bader_charge_e": 1.34}, "Co": {"coordination": 6.0, "bond_A": 2.123, "bader_charge_e": 1.33}, "O": {"coordination": 6.0, "bond_A": 2.124, "bader_charge_e": -1.34}}, "moment_muB": 36.0}, "r²SCAN": {"a_A": 4.262}, "PBEsol": {"a_A": 4.244}, "LDA": {"a_A": 4.191}, "gap_eV": {"r²SCAN+rVV10": 0.85, "r²SCAN": 0.84, "PBEsol": 0.0, "LDA": 0.0, "HSE06": 2.42}, "last_filled_and_first_empty_levels'_shifts_from_the_wurtzite_phase_eV": {"HSE06": [-0.1, 0.41]}}, "zinc blende": {"search": "PET-MAD relaxed 51 starts, of which 51 kept this phase, and r²SCAN+rVV10 refined 2.", "r²SCAN+rVV10": {"a_A": 4.538, "volume_per_cation_site_A3": 23.36, "by_element": {"Zn": {"coordination": 4.0, "bond_A": 1.964, "bader_charge_e": 1.28}, "Co": {"coordination": 4.0, "bond_A": 1.966, "bader_charge_e": 1.27}, "O": {"coordination": 4.0, "bond_A": 1.965, "bader_charge_e": -1.28}}, "moment_muB": 36.1}, "r²SCAN": {"a_A": 4.552}, "PBEsol": {"a_A": 4.533}, "LDA": {"a_A": 4.464}, "gap_eV": {"r²SCAN+rVV10": 0.02, "r²SCAN": 0.06, "PBEsol": 0.0, "LDA": 0.0, "HSE06": 1.93}, "last_filled_and_first_empty_levels'_shifts_from_the_wurtzite_phase_eV": {"HSE06": [-0.13, -0.11]}}}, "r²SCAN+rVV10_structure_of_the_wurtzite_phase": {"cell_A": [[9.678, 0.0, 0.0], [0.0, 11.176, 0.0], [0.0, 0.0, 10.388]], "fractional_positions": {"Zn": "0.0001 0.9998 0.0002; 0.1661 0.2499 0.0004; 0.9998 0.1666 0.2503; 0.1666 0.4165 0.2505; 0.0000 0.0001 0.5001; 0.1666 0.2501 0.5003; 0.9999 0.1664 0.7504; 0.1668 0.4164 0.7502; 0.0000 0.5002 0.0003; 0.0000 0.6669 0.2500; 0.1668 0.9167 0.2499; 0.0000 0.5001 0.5004; 0.1664 0.7503 0.5000; 0.9999 0.6665 0.7503; 0.1666 0.9166 0.7503; 0.3335 0.1669 0.2496; 0.5003 0.4163 0.2497; 0.4999 0.2501 0.5001; 0.3332 0.4996 0.0000; 0.5000 0.7500 0.0002; 0.4999 0.9165 0.2501; 0.5000 0.7503 0.4999; 0.5004 0.9165 0.7501; 0.8330 0.2500 0.0004; 0.6662 0.1670 0.2497; 0.6667 0.0002 0.5000; 0.8332 0.2501 0.5000; 0.6669 0.1666 0.7500; 0.8334 0.4164 0.7503; 0.6665 0.4999 0.0001; 0.8336 0.7502 0.0003; 0.8333 0.9168 0.2502; 0.6669 0.5001 0.5001; 0.8332 0.7501 0.5002; 0.6666 0.6664 0.7503; 0.8335 0.9164 0.7503", "Co": "0.1678 0.7497 0.9994; 0.3338 0.0001 0.9997; 0.4993 0.2499 0.9978; 0.3333 0.0004 0.5001; 0.3334 0.1662 0.7497; 0.4996 0.4168 0.7494; 0.3331 0.6663 0.2494; 0.3337 0.5006 0.4994; 0.3334 0.6666 0.7494; 0.6664 0.0002 0.0004; 0.8337 0.4170 0.2500; 0.6667 0.6665 0.2502", "O": "0.0000 0.0001 0.1901; 0.1664 0.2500 0.1902; 0.0000 0.1668 0.4402; 0.1666 0.4168 0.4403; 0.0001 0.9999 0.6900; 0.1665 0.2498 0.6902; 0.9995 0.1666 0.9402; 0.1664 0.4165 0.9401; 0.0005 0.5003 0.1900; 0.1664 0.7502 0.1902; 0.9998 0.6667 0.4400; 0.1665 0.9168 0.4399; 0.0002 0.4998 0.6903; 0.1661 0.7501 0.6899; 0.9999 0.6666 0.9401; 0.1663 0.9167 0.9398; 0.3334 0.0001 0.1902; 0.4999 0.2501 0.1893; 0.3332 0.1673 0.4397; 0.5004 0.4167 0.4398; 0.3336 0.9993 0.6904; 0.5002 0.2495 0.6897; 0.3321 0.1668 0.9401; 0.4999 0.4173 0.9397; 0.3333 0.4993 0.1901; 0.4998 0.7502 0.1898; 0.3332 0.6674 0.4403; 0.5002 0.9168 0.4400; 0.3328 0.4998 0.6902; 0.5003 0.7500 0.6899; 0.3341 0.6660 0.9401; 0.5002 0.9163 0.9398; 0.6665 0.0001 0.1905; 0.8333 0.2498 0.1901; 0.6666 0.1668 0.4399; 0.8335 0.4168 0.4404; 0.6669 0.9999 0.6900; 0.8335 0.2499 0.6900; 0.6669 0.1668 0.9396; 0.8334 0.4167 0.9403; 0.6665 0.4999 0.1898; 0.8335 0.7503 0.1900; 0.6665 0.6667 0.4404; 0.8333 0.9167 0.4401; 0.6671 0.4998 0.6900; 0.8332 0.7498 0.6901; 0.6668 0.6668 0.9402; 0.8336 0.9166 0.9399"}}, "notes_on_the_results": {"doubts": ["In the wurtzite phase our DFT code warned of lower_energy_magnetic_state.", "In r²SCAN+rVV10 the wurtzite phase has almost no gap, for which these k-points are few.", "In PBEsol, the layered phase didn't settle, so it has no value there.", "The single point of the rock salt phase gave no value in VASP.", "In the zinc blende phase our DFT code warned of lower_energy_magnetic_state.", "In r²SCAN+rVV10 the zinc blende phase has almost no gap, for which these k-points are few."]}, "run_times": ["one phase's search with PET-MAD, and its r²SCAN+rVV10 relaxations in our DFT code, 6 runs (96 atoms): 153 to 504 s each on 8 vCPUs (AMD EPYC 9755, Intel Xeon, Intel Xeon 6975P-C).", "one route's r²SCAN+rVV10 relaxations and elastic bands in our DFT code, with starts and steps from PET-MAD (96 atoms): 13,549 s on 8 vCPUs (AMD EPYC 9755).", "r²SCAN+rVV10 single points in our DFT code, with a search for lower electronic states and Bader charges (96 atoms): 5,239 s on 8 vCPUs (AMD EPYC 9755).", "the phases, bands and saddle relaxed again in r²SCAN, in our DFT code, with steps from PET-MAD (96 atoms): 14,037 s on 8 vCPUs (AMD EPYC 9755).", "r²SCAN single points in our DFT code, with a search for lower electronic states (96 atoms): 3,807 s on 8 vCPUs (Intel Xeon).", "the phases, bands and saddle relaxed again in PBEsol, in our DFT code, with steps from PET-MAD (96 atoms): 5,128 s on 8 vCPUs (AMD EPYC 9755).", "PBEsol single points in our DFT code, with a search for lower electronic states (96 atoms): 2,374 s on 8 vCPUs (AMD EPYC 9755).", "the phases, bands and saddle relaxed again in LDA, in our DFT code, with steps from PET-MAD (96 atoms): 7,465 s on 8 vCPUs (AMD EPYC 9755).", "LDA single points in our DFT code, with a search for lower electronic states (96 atoms): 1,373 s on 8 vCPUs (AMD EPYC 9755).", "HSE06 single points in our DFT code, with a search for lower electronic states (96 atoms): 225 s on one H100."]}